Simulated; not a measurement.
{"what": "The passage of one Mg atom through monolayer InSe with no defect.", "series": ["Metals through monolayer InSe with no defect (the metal changes)", "Mg through openings in monolayer InSe (the opening changes)", "Mg through sheets with no defect (the sheet changes)"], "method": "Plane-wave PAW DFT in our DFT code, with a smooth cutoff about 450 eV, Gaussian smearing of 0.01 eV, a dipole correction and a search for lower electronic states at each minimum and top. Structures, and every value that names no other method, are from r²SCAN+rVV10 on Γ alone, at its own lattice constant. The values of HSE06+rVV10, rev-vdW-DF2, RPBE are single points at those structures, and not their own minima or saddles. HSE06's rVV10 has our DFT code's own fitted damping. RPBE has no dispersion. Each value under energies includes the change that r²SCAN+rVV10 gave on a Γ-centred 3×3 k-mesh. The periodic cell is neutral, with one guest, and the sheet free-standing, with no substrate, metal film or field. Energies are static, with no zero-point or thermal terms, and with collinear spin and no spin–orbit coupling.", "search": "The learned potential PET-MAD-S 1.6 proposed the structures: it dropped the atom on up to ten spots of each face (or of one, where they're alike) and put it at 16 random places in the sheet, all within 2.9 Å of the cell's middle, and relaxed 3 ways through, of which 2 had their minima relaxed in DFT. The minima and tops given here were then relaxed in r²SCAN+rVV10, with every atom free and the cell fixed, the tops by a climbing elastic band. The atom was also dropped on any of the usual sites that those lacked in r²SCAN+rVV10 itself. The path is the lowest over all those hops, which may be joined through copies by symmetry. Hops that looked far lower than the highest weren't climbed. No path was tried on which the atom stays behind in place of one of the sheet's, so a lower route may exist. As the faces are alike, r²SCAN+rVV10 also climbed a band, with no proposal, from one or more of the stops on the lowest path found until then to the same stop turned over, so that the way out could be a copy of the way in.", "lab_check": "The barriers are unchecked, as we found no measured one for a metal's passage through a known opening. Against related measurements, mostly on supported sheets or bulk crystals, r²SCAN+rVV10 missed two of our marks. Taking a top under the free atom's energy plus 0.3 eV as passable, it gave 4 of 5 reported outcomes (3 of them inferred with DFT's help), but not the only one that was blocked, Au at bilayer silica. For K on graphene it gave a binding 46% (0.46 eV) stronger, and a height just over 7% lower, than those on graphite, against marks of 25% and 7%. It met our marks on 6 bond lengths in graphene's holes (1.2% off on average; 4 are EXAFS fits of N-doped carbon powders) and on adatoms' sites and magnetism (5 of 6 right, but not Co's site).", "known_errors": "The search can miss a lower path or minimum. A second one, with other random starts and twice the effort, moved 5 of 58 random cases' barriers by over 0.1 eV: one down by 0.4 eV (53%), and four up by 8 to 14%. Another learned potential led DFT to a barrier over 0.1 eV lower in 2 of 27 (by 4 to 5%), and to such a deeper minimum in 1 of 28 (by 7% of its binding). Cells about twice as large moved 10 barriers by 0.05 eV on average (1.5% of their mean, but 45% of the smallest), and their binding energies by up to 7%, though the cases that depend most on the k-mesh weren't among them. In 4 cases VASP, on the same structures, differed by up to 0.02 eV in the barrier (at most 8%) and up to 0.13 eV in the binding energy (29% of that one).", "definitions": "A minimum counts if the guest has pulled none of the sheet's atoms from its place, or else only where no other was found. A landing is the lowest such one that an atom dropped from that side relaxed into, which can lie within the sheet, or at which the proposed paths stopped at over 3.2 Å from the middle on that side, if the way from there has the same top. A barrier is the path's top over that landing, so it leaves out the energy to get away again afterwards. The binding energy is the free atom's and the empty sheet's, less that of the deepest minimum that counts, which needn't lie on the path. A height is over the sheet's middle plane, as that lies about the atom. The solid metal is hcp Mg. An atom is out of its place if it has lost over half of its bonds or, except at a landing, if the guest has taken its site. Such exchanges weren't searched for, and can lie much deeper.", "doubts": ["Some of these results are doubtful; see the notes after them."], "empty_sheet": {"cell": "In32Se32", "unstrained_lattice_constant_A": 4.007, "faces_are_alike": true, "widest_straight_channel_radius_to_the_nuclei_A": 2.31, "cell_moment_muB": {"r²SCAN+rVV10": 0.0, "HSE06+rVV10": 0.0, "rev-vdW-DF2": 0.0, "RPBE": 0.0}, "highest_filled_and_lowest_empty_level_from_the_upper_vacuum_eV": {"r²SCAN+rVV10": [-6.32, -4.19], "HSE06+rVV10": [-6.59, -4.11]}}, "free_atom_moment_muB": {"r²SCAN+rVV10": 0.0, "HSE06+rVV10": 0.0, "rev-vdW-DF2": 0.0, "RPBE": 0.0}, "outcome": "A trap lies on the path, out of which the atom has to climb about 1.3 eV in r²SCAN+rVV10, more than the barrier from above.", "energies": {"barrier_from_above_eV": {"r²SCAN+rVV10": 0.76, "HSE06+rVV10": 0.75, "rev-vdW-DF2": 0.98, "RPBE": 0.97}, "binding_energy_eV": {"r²SCAN+rVV10": 0.49, "HSE06+rVV10": 0.34, "rev-vdW-DF2": 0.27, "RPBE": -0.02}, "top_over_the_free_atom_eV": {"r²SCAN+rVV10": 0.54, "HSE06+rVV10": 0.61, "rev-vdW-DF2": 0.63, "RPBE": 1.01}, "top_over_the_deepest_minimum_eV": {"r²SCAN+rVV10": 1.03, "HSE06+rVV10": 0.95, "rev-vdW-DF2": 0.9, "RPBE": 0.99}, "deepest_minimum_over_the_solid_metal_eV": {"r²SCAN+rVV10": 1.32}, "top_over_the_solid_metal_eV": {"r²SCAN+rVV10": 2.35}}, "agreement": {"barrier_from_above": "The 4 functionals span 0.23 eV (30% of r²SCAN+rVV10's value), and agree on the sign.", "binding_energy": "The 4 functionals span 0.51 eV (104% of r²SCAN+rVV10's value), and differ in sign.", "top_over_the_free_atom": "The 4 functionals span 0.47 eV (87% of r²SCAN+rVV10's value), and agree on the sign."}, "landing_from_above": {"height_A": 4.27, "nearest_neighbours_A": {"Se": [2.75, 2.75, 2.75]}, "guest_hirshfeld_moment_muB": 0.22, "guest_bader_charge_e": 1.05, "largest_move_of_a_sheet_atom_A": 0.1, "cell_moment_muB": {"r²SCAN+rVV10": 0.0, "HSE06+rVV10": 0.0, "rev-vdW-DF2": 0.0, "RPBE": 0.0}, "highest_filled_and_lowest_empty_level_from_the_upper_vacuum_eV": {"r²SCAN+rVV10": [-4.31, -3.84], "HSE06+rVV10": [-4.48, -3.74]}}, "deepest_minimum": {"height_A": 3.75, "nearest_neighbours_A": {"Se": [2.44, 2.47, 2.56]}, "guest_hirshfeld_moment_muB": 0.0, "guest_bader_charge_e": 1.61, "sheet_bonds_opened": ["In–Se from 2.64 to 3.47 Å", "In–Se from 2.64 to 3.65 Å"], "largest_move_of_a_sheet_atom_A": 1.03, "cell_moment_muB": {"r²SCAN+rVV10": 0.0, "HSE06+rVV10": 0.0, "rev-vdW-DF2": 0.0, "RPBE": 0.0}, "highest_filled_and_lowest_empty_level_from_the_upper_vacuum_eV": {"r²SCAN+rVV10": [-4.83, -3.77], "HSE06+rVV10": [-5.01, -3.72]}}, "top_of_the_path": {"height_A": 0.32, "nearest_neighbours_A": {"Se": [2.6, 2.65], "In": [2.66, 2.8]}, "guest_hirshfeld_moment_muB": 0.0, "guest_bader_charge_e": 1.61, "sheet_bonds_opened": ["In–In from 2.79 to 3.35 Å"], "largest_move_of_a_sheet_atom_A": 1.04, "cell_moment_muB": {"r²SCAN+rVV10": 0.0, "HSE06+rVV10": 0.0, "rev-vdW-DF2": 0.0, "RPBE": 0.0}, "highest_filled_and_lowest_empty_level_from_the_upper_vacuum_eV": {"r²SCAN+rVV10": [-5.26, -4.18], "HSE06+rVV10": [-5.43, -4.12]}, "energy_of_bending_the_sheet_alone_eV": 3.29}, "lower_minimum_with_an_atom_of_the_sheet_out_of_its_place": {"under_the_deepest_that_counts_eV": 0.28, "height_A": -2.04, "from_the_axis_A": 2.17, "nearest_neighbours_A": {"Se": [2.46, 2.59, 2.59], "In": [2.87]}, "sheet_bonds_opened": ["In–Se from 2.64 to 5.26 Å", "In–Se from 2.64 to 3.15 Å"]}, "path": {"about": "From above to below, in r²SCAN+rVV10, without the finer mesh. Energies count from the landing from above, and the images' include the smearing's entropy.", "steps": [{"minimum_eV": 0.0, "height_A": 4.27, "nearest_neighbours_A": {"Se": [2.75, 2.75, 2.75]}}, {"hop": "climbed", "top_eV": 0.99, "images_height_A": [4.27, 3.53, 1.99, 1.24, 1.19, 1.2, 0.32, -0.02, 0.02], "images_eV": [0.0, 0.02, -0.34, 0.54, 0.53, 0.41, 0.99, 0.78, 0.6], "images_cell_moment_muB": [0.0, 0.0, 0.0, 0.0, 0.0, 0.0, 0.0, 0.0, 0.0], "its_dips_relaxed": [{"minimum_eV": -0.35, "height_A": 2.04, "nearest_neighbours_A": {"Se": [2.46, 2.59, 2.59], "In": [2.87]}}, {"minimum_eV": -0.35, "height_A": 2.05, "nearest_neighbours_A": {"Se": [2.46, 2.59, 2.59], "In": [2.86]}}]}, {"minimum_eV": 0.6, "height_A": 0.02, "nearest_neighbours_A": {"Se": [2.48, 2.6], "In": [2.69]}}, {"hop": "climbed", "top_eV": 0.92, "images_height_A": [0.02, 0.02, 0.02, 0.0, 0.0, 0.01, -0.0, -0.02, -0.02], "images_eV": [0.6, 0.61, 0.68, 0.79, 0.92, 0.8, 0.66, 0.6, 0.6], "images_cell_moment_muB": [0, 0, 0, 0, 0, 0, 0, 0, 0]}, {"minimum_eV": 0.6, "height_A": -0.02, "nearest_neighbours_A": {"Se": [2.48, 2.6], "In": [2.69]}}, {"hop": "a copy of another by symmetry", "top_eV": 0.99, "images_height_A": [-0.02, 0.02, -0.32, -1.2, -1.19, -1.24, -1.99, -3.53, -4.27], "images_eV": [0.6, 0.78, 0.99, 0.41, 0.53, 0.54, -0.34, 0.02, 0.0], "images_cell_moment_muB": [0.0, 0.0, 0.0, 0.0, 0.0, 0.0, 0.0, 0.0, 0.0], "its_dips_relaxed": [{"minimum_eV": -0.35, "height_A": -2.04, "nearest_neighbours_A": {"Se": [2.46, 2.59, 2.59], "In": [2.87]}}, {"minimum_eV": -0.35, "height_A": -2.05, "nearest_neighbours_A": {"Se": [2.46, 2.59, 2.59], "In": [2.86]}}]}, {"minimum_eV": 0.0, "height_A": -4.27, "nearest_neighbours_A": {"Se": [2.75, 2.75, 2.75]}}], "higher_paths_tops_eV": [1.18, 1.18]}, "structures": {"about": "Cartesian positions in Å, from r²SCAN+rVV10, of the guest and of 24 of the sheet's atoms about its way.", "cell": [[16.03, 0.0, 0.0], [-8.015, 13.882, 0.0], [0.0, 0.0, 19.0]], "empty": ["In 0.00 2.31 1.39", "In 0.00 2.31 -1.39", "Se 2.00 1.16 2.67", "Se 2.00 1.16 -2.67", "Se 0.00 4.63 2.67", "Se 0.00 4.63 -2.67", "In 2.00 -1.16 1.39", "In 2.00 -1.16 -1.39", "Se 4.01 -2.31 2.67", "Se 4.01 -2.31 -2.67", "In 4.01 2.31 1.39", "In 4.01 2.31 -1.39", "Se -4.01 -2.31 2.67", "Se -4.01 -2.31 -2.67", "In -4.01 2.31 1.39", "In -4.01 2.31 -1.39", "Se -2.00 1.16 2.67", "Se -2.00 1.16 -2.67", "In 0.00 -4.63 1.39", "In 0.00 -4.63 -1.39", "In -2.00 -1.16 1.39", "In -2.00 -1.16 -1.39", "Se 0.00 -2.31 2.67", "Se 0.00 -2.31 -2.67"], "landing_from_above": ["Mg 0.00 0.00 4.30", "In 0.00 2.34 1.40", "In 0.00 2.31 -1.40", "Se 1.97 1.14 2.76", "Se 2.00 1.16 -2.65", "Se 0.00 4.63 2.68", "Se 0.00 4.62 -2.65", "In 2.02 -1.17 1.40", "In 2.00 -1.15 -1.40", "Se 4.01 -2.32 2.68", "Se 4.00 -2.31 -2.65", "In 4.03 2.33 1.39", "In 4.03 2.33 -1.42", "Se -4.01 -2.32 2.68", "Se -4.00 -2.31 -2.65", "In -4.03 2.33 1.39", "In -4.03 2.33 -1.42", "Se -1.97 1.14 2.76", "Se -2.00 1.16 -2.65", "In 0.00 -4.65 1.39", "In 0.00 -4.66 -1.42", "In -2.02 -1.17 1.40", "In -2.00 -1.15 -1.40", "Se 0.00 -2.28 2.76", "Se 0.00 -2.31 -2.65"], "deepest_minimum": ["Mg 0.50 -0.20 3.83", "In -1.02 2.40 1.47", "In -0.07 2.26 -1.19", "Se 2.06 1.13 2.45", "Se 1.96 1.21 -2.62", "Se -0.13 4.60 2.71", "Se -0.05 4.56 -2.57", "In 2.22 -1.19 1.20", "In 2.06 -1.17 -1.55", "Se 4.09 -2.31 2.66", "Se 4.06 -2.33 -2.78", "In 4.20 2.32 1.40", "In 4.01 2.30 -1.39", "Se -4.03 -2.39 2.71", "Se -3.94 -2.30 -2.54", "In -3.86 2.55 1.20", "In -4.23 2.44 -1.56", "Se -1.73 0.74 3.55", "Se -2.09 1.20 -2.61", "In 0.02 -4.81 1.33", "In -0.03 -4.60 -1.44", "In -2.01 -1.08 1.63", "In -2.06 -1.00 -1.20", "Se 0.18 -2.39 2.56", "Se -0.11 -2.23 -2.56"], "top_of_the_path": ["Mg -1.14 0.11 0.34", "In 0.26 2.62 1.48", "In 0.27 2.48 -1.35", "Se 2.11 1.15 2.61", "Se 2.09 1.22 -2.76", "Se 0.04 4.82 2.79", "Se 0.03 4.68 -2.71", "In 1.89 -1.09 1.16", "In 1.96 -1.20 -1.67", "Se 3.82 -2.26 2.52", "Se 4.10 -2.31 -2.74", "In 4.10 2.34 1.35", "In 4.11 2.31 -1.44", "Se -4.53 -2.66 3.18", "Se -4.10 -2.39 -2.74", "In -4.01 2.41 1.53", "In -4.00 2.34 -1.22", "Se -1.81 1.35 2.53", "Se -1.84 1.03 -2.04", "In -0.05 -4.43 1.19", "In 0.14 -4.61 -1.61", "In -3.02 -1.36 1.53", "In -1.77 -1.88 -1.53", "Se -0.27 -2.07 2.35", "Se 0.30 -2.51 -3.23"]}, "notes_on_the_results": {"doubts": ["The finer k-mesh moved r²SCAN+rVV10's binding energy from 0.59 to 0.49 eV, so it probably depends on the cell's size too.", "The finer k-mesh moved r²SCAN+rVV10's barrier from 0.98 to 0.76 eV, so it probably depends on the cell's size too."]}, "run_times": ["relaxation with r²SCAN+rVV10 in our DFT code (4 atoms): 9 s on 8 vCPUs (AMD EPYC).", "starting structures, relaxed by the learned potential PET-MAD-S 1.6 (64 atoms): 29 s on 4 vCPUs (AMD EPYC).", "r²SCAN+rVV10 relaxations in our DFT code, with searches for lower electronic states, 13 runs (64 to 65 atoms): 48 to 770 s each on 16 vCPUs (AMD EPYC, AMD EPYC 9755, Intel Xeon, Intel Xeon Platinum 8259CL).", "a search for resting places and paths, by the learned potential PET-MAD-S 1.6 (65 atoms): 306 s on 8 vCPUs (AMD EPYC).", "r²SCAN+rVV10 climbing elastic band in our DFT code, with a search for lower electronic states at its top, 5 runs (65 atoms): 1,037 to 9,972 s each on 16 vCPUs (AMD EPYC, Intel Xeon).", "single points in our DFT code, with searches for lower electronic states, by r²SCAN+rVV10, rev-vdW-DF2, RPBE, 5 runs (1 to 65 atoms): 26 to 2,051 s each on 16 vCPUs (AMD EPYC, Intel Xeon).", "HSE06+rVV10 single point in our DFT code, started from r²SCAN+rVV10's, with searches for lower electronic states, 4 runs (1 to 65 atoms): 22 to 49 s each on one H100.", "single points in our DFT code, with searches for lower electronic states, by r²SCAN+rVV10 (64 atoms): 52 s on 16 vCPUs (AMD EPYC).", "HSE06+rVV10 single point in our DFT code, started from r²SCAN+rVV10's, with searches for lower electronic states (64 atoms): 27 s on one H200.", "r²SCAN+rVV10 relaxation of the solid metal in our DFT code (2 atoms): 8 s on 8 vCPUs (AMD EPYC)."]}